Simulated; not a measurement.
{"formula": "GaP", "space_group": "F-43m", "property": "the optical frequencies, with the atoms that move in each", "method": {"name": "lattice dynamics at Γ, starting from the crystal as relaxed in optB86b-vdW", "program": "VASP 6.6.1", "run_in": "optB86b-vdW", "as_run": ["VASP calculated the vibrations at Γ from displacements in optB86b-vdW, for the relaxed crystal."], "in_general": "The harmonic frequencies at the zone centre of the primitive cell are calculated in the ground state's own method and magnetic order, for a metal or an insulator. They leave out the longitudinal shift, anharmonicity and the rest of the zone, so they can't show that a crystal is stable. Against 15 or more crystals' measurements, r²SCAN's and HSE06's highest frequency was typically 2 or 3% off, more if soft. Our DFT code gives the force constants, or VASP the forces on displaced atoms, from which our own scripts take them. The scripts impose the crystal's symmetry and the acoustic sum rule, and find the modes."}, "notes": ["VASP calculated the vibrations at Γ from displacements in optB86b-vdW, for the relaxed crystal."], "structure": {"cell": {"a": 5.478}, "sites": [["Ga", "4a", 0, 0, 0], ["P", "4c", 0.25, 0.25, 0.25]], "relaxed_in": "optB86b-vdW", "starting_structure": "a measured one from the Crystallography Open Database"}, "values": {"lowest_optical_vibration_at_Γ_in_cm⁻¹": 350, "highest_vibration_at_Γ_without_the_longitudinal_shift_in_cm⁻¹": 350}, "notes_on_the_results": {"notes": ["Optical vibrations at Γ in cm⁻¹: 350 (×3). Its kinetic energy is 69% P and 31% Ga. In a polar crystal these are the transverse frequencies.", "Each element's frequency in cm⁻¹, if one of its atoms moved in every primitive cell, all in step, with the other atoms held, as a root mean square over sites and directions: Ga 194 and P 291. That leaves out the forces between an atom and its own copies, the nearest 3.9 Å away, so an atom that moved alone could be far faster. The root mean square of all the frequencies at Γ, with the three acoustic ones as zero, is 248 cm⁻¹."]}, "run_times": {"this_calculation": ["VASP, optB86b-vdW forces in one displaced cell for Γ phonons, 2 runs (2 atoms, 7×7×7 k-mesh): 15 to 19 s each on 16 vCPUs (Intel Xeon)."]}}